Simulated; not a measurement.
{"conductor": "Al3Sc (L12)", "boundary": "Σ5 (210)[001] symmetric tilt boundary", "disorientation_deg": 36.9, "guest": "W in place of Sc", "series": ["The resistance that guests add to the Σ5 (210)[001] symmetric tilt boundary of Al3Sc (L12)", "The resistance that W adds to conductors' grain boundaries"], "method": "Landauer transmission at zero bias between two semi-infinite perfect crystals, from plane-wave PAW DFT in our DFT code, in r²SCAN, PBEsol and LAK (the meta-GGA of Lebeda, Aschebrock and Kümmel), all on one structure. The junction's potential comes from a slab of 106 atoms, with about 15 Å or more of each crystal, k-points that span 38 Å or more, a Gaussian smearing of 0.1 eV and no search for lower electronic states. Each crystal's potential comes from a bulk run of its own. The plane waves fade out smoothly around 330 eV in r²SCAN, 330 eV in PBEsol and 570 eV in LAK. The conductance per area, G, is averaged over the electrons' energies at 300 K, with the atoms at rest, and is summed over 1,067 inequivalent k-points in r²SCAN, which the program refined. With G₁ and G₂ the perfect crystals' ballistic conductances, the specific resistance is 1/G − (1/G₁ + 1/G₂)/2, a formula that takes the arriving electrons' directions to be randomised. 1 fΩ m² is 10⁻¹⁵ Ω m². Those sizes and methods are of the cell with 2.68 guests per nm². The clean boundary has the same cutoffs, in its own repeat.", "structure_found_by": "The clean boundary is flat, ordered and at 0 K. 1,721 trials on interatomic potentials, ranked by the learned potential PET-MAD, proposed its forms, at the crystal's own composition. r²SCAN relaxed the best in a periodic bicrystal, whose boundaries are about 13 Å apart, and this is the lowest that ended soundly, or the simplest that ties with it. It was then set between two perfect crystals at r²SCAN's lattice, which were held at the offset of that bicrystal's grains, and r²SCAN relaxed the 20 Å between them again, in a slab with about 7 Å or more of each. At 0.89 guests per nm², a learned potential proposed the guest's sites, r²SCAN relaxed 2 of them, and the lowest sound one was taken. Each denser cell starts from that site in a smaller repeat, with no new search, so it needn't be the lowest form at its coverage, and whether it would form wasn't calculated. Every cell was relaxed as a bicrystal with guests at one of its two boundaries, whose grains could part and slide, and then between perfect crystals as the clean one was. The guests are an ordered array, and not a random one. The dilute guest had no moment over 0.1 μB, so no cell has spin.", "tests": "On 15 ordered grain boundaries in 11 conductors, 25 Å of each crystal in the slab changed the resistance by at most 0.5%. Relaxing a region about 10 Å thicker around each of those boundaries changed its resistance by at most 2%. As a second code, SIESTA with TBtrans repeated 200 of our smaller ordered boundaries in PBEsol, on the same structures and by the same formula. Of those, 95 had a guest, and 183 were drawn at random. It gave no result on 2 more. Our DFT code's whole resistance differed from SIESTA's by a median 1.3%, and by at most 20%. In seven null tests, in which the guest was the host's own atom in a shaken supercell, the resistance came within 1.5% of the clean boundary's, and our margin for a real change is twice that. Without the refined run, what the guests add in the main method moved by a median 0.2% of the clean boundary's resistance, and by at most 3%, in 51 cells of 19 cases. A null test at copper's coherent twin was then 3.6% off, so without that run the margin is 7% at a boundary that reflects under a tenth.", "lab_check": "We found no usable measurement of what a known amount of an impurity adds to a boundary's resistance. On elemental metals' clean boundaries this method missed its lab check, as in earlier studies, since real polycrystals resisted up to several times as much.", "the_dilute_site": {"about": "In r²SCAN, PBEsol and RPBE, on r²SCAN's structures, scaled to each method's lattice, at a fixed length and at 0 K. A negative energy favours the boundary over the guest's lowest such site in the bulk. In 20 tests, twice the area moved such an energy by about 0.04 eV on average (3 to 6% of the mean size), and by 0.2 eV at most. The lab check above isn't of these energies.", "sort": "in place of Sc", "distance_from_the_boundary's_plane_A": 3.23, "segregation_energy_eV": {"r²SCAN": -0.43, "PBEsol": -0.4, "RPBE": -0.4}}, "by_coverage": [{"guests_per_nm2": 0.89, "guests'_spacing_along_their_rows_and_between_those_A": [9.1, 12.3], "doubts": ["Some of these results are doubtful; see the notes after them."], "results": {"r²SCAN": {"specific_resistance_fOhm_m2": 1.64, "conductance_per_fOhm_m2": 0.2963, "perfect_crystal's_ballistic_conductance_per_fOhm_m2": 0.576, "percent_of_channels_reflected": 48.6, "program's_estimate_of_the_k_sum's_error_in_the_conductance_percent": 0.8}, "PBEsol": {"specific_resistance_fOhm_m2": 1.62, "conductance_per_fOhm_m2": 0.2985, "perfect_crystal's_ballistic_conductance_per_fOhm_m2": 0.579, "percent_of_channels_reflected": 48.4, "program's_estimate_of_the_k_sum's_error_in_the_conductance_percent": 0.8}, "LAK": {"specific_resistance_fOhm_m2": 1.64, "conductance_per_fOhm_m2": 0.2957, "perfect_crystal's_ballistic_conductance_per_fOhm_m2": 0.575, "percent_of_channels_reflected": 48.6, "program's_estimate_of_the_k_sum's_error_in_the_conductance_percent": 0.8}}, "clean_boundary's_specific_resistance_fOhm_m2": {"r²SCAN": 1.54, "PBEsol": 1.48, "LAK": 1.56}, "added_resistance_fOhm_m2": {"r²SCAN": 0.1, "PBEsol": 0.14, "LAK": 0.08}, "added_as_percent_of_the_clean": {"r²SCAN": 7, "PBEsol": 10, "LAK": 5}, "agreement": "All 3 methods with a value have it raise the resistance, by 5% to 10%.", "in_r²SCAN": {"guest's_neighbours_within_1.25_times_its_shortest_bonds_A": {"Al": [2.66, 2.75, 2.75, 2.78, 2.78, 2.78, 2.78, 2.83, 2.84, 2.84, 2.9]}, "widening_over_the_clean_boundary_A": 0.02, "grains'_slide_from_the_start_A": 0.05, "largest_change_in_a_distance_under_3.5_A_from_the_start_A": 0.02, "guest's_Bader_charge_e": "left out, as the program doubted its basins"}, "notes_on_the_results": {"doubts": ["In r²SCAN and PBEsol and LAK this cell or the clean one lacks the second, refined self-consistent run, so their difference is less sure."]}}, {"guests_per_nm2": 2.68, "guests'_spacing_along_their_rows_and_between_those_A": [4.1, 9.1], "doubts": ["Some of these results are doubtful; see the notes after them."], "results": {"r²SCAN": {"specific_resistance_fOhm_m2": 2.2, "conductance_per_fOhm_m2": 0.2539, "perfect_crystal's_ballistic_conductance_per_fOhm_m2": 0.576, "percent_of_channels_reflected": 55.9, "program's_estimate_of_the_k_sum's_error_in_the_conductance_percent": 0.7}, "PBEsol": {"specific_resistance_fOhm_m2": 2.15, "conductance_per_fOhm_m2": 0.2576, "perfect_crystal's_ballistic_conductance_per_fOhm_m2": 0.579, "percent_of_channels_reflected": 55.5, "program's_estimate_of_the_k_sum's_error_in_the_conductance_percent": 0.7}, "LAK": {"specific_resistance_fOhm_m2": 2.25, "conductance_per_fOhm_m2": 0.2507, "perfect_crystal's_ballistic_conductance_per_fOhm_m2": 0.574, "percent_of_channels_reflected": 56.4, "program's_estimate_of_the_k_sum's_error_in_the_conductance_percent": 0.7}}, "clean_boundary's_specific_resistance_fOhm_m2": {"r²SCAN": 1.54, "PBEsol": 1.48, "LAK": 1.56}, "added_resistance_fOhm_m2": {"r²SCAN": 0.67, "PBEsol": 0.67, "LAK": 0.69}, "added_as_percent_of_the_clean": {"r²SCAN": 43, "PBEsol": 46, "LAK": 44}, "agreement": "All 3 methods with a value have it raise the resistance, by 43% to 46%.", "in_r²SCAN": {"guest's_neighbours_within_1.25_times_its_shortest_bonds_A": {"Al": [2.66, 2.74, 2.74, 2.78, 2.78, 2.78, 2.78, 2.79, 2.81, 2.87, 2.87]}, "widening_over_the_clean_boundary_A": -0.01, "grains'_slide_from_the_start_A": 0.26, "largest_change_in_a_distance_under_3.5_A_from_the_start_A": 0.22, "guest's_Bader_charge_e": "left out, as the program doubted its basins"}, "notes_on_the_results": {"doubts": ["In r²SCAN and PBEsol and LAK this cell or the clean one lacks the second, refined self-consistent run, so their difference is less sure."]}}], "the_boundary": {"about": "In r²SCAN, for the clean boundary in the periodic bicrystal. A bond joins unlike atoms within 3.61 Å. An atom is disturbed if its neighbours lie, as a root mean square, over a tenth of the shortest bond from their places in either grain.", "lattice_constants_A": [4.087, 4.087, 4.087], "energy_J_m2": 0.9, "excess_volume_A3_per_A2": 0.41, "repeat's_area_A2": 37.3, "the_boundary's_plane_is": "a glide plane", "disturbed_atoms_per_nm2": 26.8, "net_bonds_missing_per_nm2": 0.0, "shortest_distances_A": {"bicrystal": {"Al–Al": 2.56, "Al–Sc": 2.85, "Sc–Sc": 4.0}, "bulk": {"Al–Al": 2.89, "Al–Sc": 2.89, "Sc–Sc": 4.09}}}, "structure_at_2.68_guests_per_nm2": {"guest's_place_among_the_atoms_between_counted_from_0": 14, "repeat_in_the_plane_A": [[4.0866, 0.0, 0.0], [0.0, 9.1379, 0.0]], "lower_crystal": {"fills_the_heights_below_A": 3.406, "vectors_A": [[4.0866, 0.0, 0.0], [0.0, 9.1379, 0.0], [0.0, -3.6552, 1.8276]], "atoms_A": [["Sc", 0.0, 1.406, 4.777], ["Al", 2.043, -0.422, 5.691], ["Al", 2.043, 2.32, 6.605], ["Al", 0.0, 0.492, 7.518]]}, "atoms_between_A": [["Al", 0.0, 7.797, 3.866], ["Al", 2.043, 3.236, 3.876], ["Al", 2.043, 5.972, 4.782], ["Sc", 0.0, 1.412, 4.786], ["Al", 0.0, 4.156, 5.716], ["Al", 2.043, 8.722, 5.687], ["Sc", 0.0, 6.886, 6.6], ["Al", 2.043, 2.325, 6.622], ["Al", 0.0, 0.493, 7.491], ["Al", 2.043, 5.075, 7.572], ["Al", 2.043, 7.834, 8.399], ["Sc", 0.0, 3.234, 8.47], ["Al", 2.043, 1.343, 9.311], ["Al", 0.0, 5.999, 9.376], ["W", 0.0, 8.723, 9.99], ["Al", 2.043, 4.124, 10.342], ["Al", 2.043, 6.929, 10.913], ["Al", 0.0, 2.126, 11.196], ["Al", 2.043, 0.271, 11.75], ["Sc", 0.0, 5.159, 12.317], ["Al", 2.044, 2.794, 12.893], ["Al", 2.043, 7.393, 13.476], ["Sc", 0.0, 0.437, 13.957], ["Al", 2.043, 4.884, 14.437], ["Al", 0.0, 6.649, 15.11], ["Al", 2.043, 1.995, 15.38], ["Al", 2.043, 8.462, 16.03], ["Sc", 0.0, 3.884, 16.138], ["Al", 0.0, 1.112, 16.977], ["Al", 2.043, 5.715, 17.048], ["Sc", 0.0, 7.526, 17.921], ["Al", 2.043, 2.966, 17.967], ["Al", 2.043, 0.22, 18.828], ["Al", 0.0, 4.789, 18.858], ["Sc", 0.0, 2.036, 19.763], ["Al", 2.043, 6.629, 19.768], ["Al", 0.0, 8.446, 20.671], ["Al", 2.043, 3.87, 20.694], ["Al", 2.043, 1.127, 21.594], ["Sc", 0.0, 5.705, 21.598], ["Al", 0.0, 2.956, 22.512], ["Al", 2.043, 7.532, 22.501]], "upper_crystal": {"fills_the_heights_above_A": 22.972, "vectors_A": [[-4.0866, 0.0, 0.0], [0.0, -9.1379, 0.0], [0.0, 3.6552, 1.8276]], "atoms_A": [["Sc", 4.086, 7.528, 17.946], ["Al", 2.043, 9.355, 18.86], ["Al", 2.043, 6.614, 19.774], ["Al", 4.086, 8.441, 20.688]]}}, "run_times": ["r²SCAN relaxation between two leads, in our DFT code (74 atoms): 8 s on one H200.", "r²SCAN relaxation of a bicrystal and its third vector, in our DFT code (168 atoms): 71 s on 32 vCPUs (AMD EPYC).", "r²SCAN relaxation of a bicrystal and its third vector, in our DFT code (168 atoms): 9 s on one H200.", "r²SCAN relaxation between two leads, in our DFT code, 2 runs (74 to 222 atoms): 14 to 16 s each on one H100.", "r²SCAN transmission in our DFT code, 2 runs (106 to 318 atoms): 90 to 357 s each on one H100.", "PBEsol transmission in our DFT code, 3 runs (106 to 318 atoms): 48 to 344 s each on one H100.", "LAK transmission in our DFT code, 2 runs (106 to 318 atoms): 122 to 576 s each on one H100.", "r²SCAN transmission in our DFT code (106 atoms): 943 s on 32 vCPUs (Intel Xeon).", "LAK transmission in our DFT code (106 atoms): 768 s on 32 vCPUs (AMD EPYC).", "r²SCAN relaxation of a bicrystal and its third vector, in our DFT code, 2 runs (56 atoms): 24 to 88 s each on 16 vCPUs (AMD EPYC, Intel Xeon)."]}